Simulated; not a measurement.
{"series": "A free film of a compound in the phase cubic (Fm-3m) with (100) faces, 2 layers of cations thick, at its crystal's own lattice, bare", "what_changes": "the compound", "about": "These values are gathered from the members' own records, and the series may have further members that aren't given here. A pair of members is compared in the methods that have both. The methods disagree on it if two put it in opposite orders, each by more than any stated margin, and it's otherwise too close to tell if one is within that margin. Signs are counted likewise. A percentage is null where the mean size is within the margin. Agreement between methods doesn't show that they're right.", "quantities": [{"quantity": "the mean surface energy of its two faces, in J/m²", "methods_and_checks": ["Single points, in VASP unless another code is named, on r²SCAN+rVV10 structures that the learned potential PET-MAD searched, at 0 K with static nuclei. One-shot HSE06 is HSE06's energy and levels on r²SCAN+rVV10's orbitals, without self-consistency. r²SCAN+rVV10's bare surface energies, as means over Wulff shapes, against 17 measured on oxides, nearly all by calorimetry on powders: 28% off on average (our mark is 25%), and 7 are too large in size; the changes between them are 79% off (mark 50%), and 37 of 49 go the right way. This missed our marks. The measurements disagree too: monoclinic ZrO2 has 3.45 J/m² by its heat of solution (Radha et al., 2009), and 1.93 by that of adsorbing water (Drazin and Castro, 2015). r²SCAN+rVV10's shifts of the outer atoms, against 18 from diffraction on TiO2, Al2O3, MgO and ZnO: 64% off on average (our mark is 40%), and 12 are too large in size; 16 of 18 have the right sign. This missed our marks. A search with twice the effort, from another seed, found a lower form, by over 0.02 J/m², in 0 of 40 bare films that keep their phase. The largest gain was 0.00 J/m², or 0% of their mean surface energy. The records give the forms so found, but a film with no such start may have missed as much."], "members": [{"member": "HfO2", "note": "It keeps its phase only while its symmetry is held.", "r²SCAN+rVV10": 3.324, "r²SCAN": 3.063, "PBEsol": 2.934, "LDA": 3.271, "one-shot HSE06": 2.95, "HSE06": 2.945}, {"member": "ZrO2", "note": "It keeps its phase only while its symmetry is held.", "r²SCAN+rVV10": 3.08, "r²SCAN": 2.839, "PBEsol": 2.749, "LDA": 3.082, "one-shot HSE06": 2.781, "HSE06": 2.778}], "agreement": {"margin": 0.02, "all methods": {"on_each_member's_sign": {"agree": 2, "disagree": 0}, "on_each_pair's_order": {"agree": 1, "disagree": 0}}, "r²SCAN against r²SCAN+rVV10": {"on_each_member's_sign": {"agree": 2, "disagree": 0}, "on_each_pair's_order": {"agree": 1, "disagree": 0}, "mean_difference": -0.251, "mean_absolute_difference_as_percent_of_the_mean_size": 7.8, "mean_absolute_difference_in_changes_between_members_as_percent_of_their_mean_size": 8.2}, "PBEsol against r²SCAN+rVV10": {"on_each_member's_sign": {"agree": 2, "disagree": 0}, "on_each_pair's_order": {"agree": 1, "disagree": 0}, "mean_difference": -0.36, "mean_absolute_difference_as_percent_of_the_mean_size": 11.3, "mean_absolute_difference_in_changes_between_members_as_percent_of_their_mean_size": 24.2}, "LDA against r²SCAN+rVV10": {"on_each_member's_sign": {"agree": 2, "disagree": 0}, "on_each_pair's_order": {"agree": 1, "disagree": 0}, "mean_difference": -0.0255, "mean_absolute_difference_as_percent_of_the_mean_size": 0.9, "mean_absolute_difference_in_changes_between_members_as_percent_of_their_mean_size": 22.5}, "one-shot HSE06 against r²SCAN+rVV10": {"on_each_member's_sign": {"agree": 2, "disagree": 0}, "on_each_pair's_order": {"agree": 1, "disagree": 0}, "mean_difference": -0.336, "mean_absolute_difference_as_percent_of_the_mean_size": 10.5, "mean_absolute_difference_in_changes_between_members_as_percent_of_their_mean_size": 30.7}, "HSE06 against r²SCAN+rVV10": {"on_each_member's_sign": {"agree": 2, "disagree": 0}, "on_each_pair's_order": {"agree": 1, "disagree": 0}, "mean_difference": -0.341, "mean_absolute_difference_as_percent_of_the_mean_size": 10.6, "mean_absolute_difference_in_changes_between_members_as_percent_of_their_mean_size": 31.6}}}, {"quantity": "the film's energy over the compound's usual crystal, in meV per cation", "methods_and_checks": ["Single points, in VASP unless another code is named, on r²SCAN+rVV10 structures that the learned potential PET-MAD searched, at 0 K with static nuclei. One-shot HSE06 is HSE06's energy and levels on r²SCAN+rVV10's orbitals, without self-consistency. r²SCAN+rVV10's bare surface energies, as means over Wulff shapes, against 17 measured on oxides, nearly all by calorimetry on powders: 28% off on average (our mark is 25%), and 7 are too large in size; the changes between them are 79% off (mark 50%), and 37 of 49 go the right way. This missed our marks. The measurements disagree too: monoclinic ZrO2 has 3.45 J/m² by its heat of solution (Radha et al., 2009), and 1.93 by that of adsorbing water (Drazin and Castro, 2015). r²SCAN+rVV10's shifts of the outer atoms, against 18 from diffraction on TiO2, Al2O3, MgO and ZnO: 64% off on average (our mark is 40%), and 12 are too large in size; 16 of 18 have the right sign. This missed our marks. A search with twice the effort, from another seed, found a lower form, by over 0.02 J/m², in 0 of 40 bare films that keep their phase. The largest gain was 0.00 J/m², or 0% of their mean surface energy. The records give the forms so found, but a film with no such start may have missed as much."], "members": [{"member": "HfO2", "note": "It keeps its phase only while its symmetry is held.", "r²SCAN+rVV10": 2838.0, "r²SCAN": 2661.0, "PBEsol": 2529.1, "LDA": 2758.4, "one-shot HSE06": 2576.3, "HSE06": 2571.6}, {"member": "ZrO2", "note": "It keeps its phase only while its symmetry is held.", "r²SCAN+rVV10": 2618.5, "r²SCAN": 2453.7, "PBEsol": 2356.7, "LDA": 2576.6, "one-shot HSE06": 2414.1, "HSE06": 2407.2}], "agreement": {"margin": 3.0, "all methods": {"on_each_member's_sign": {"agree": 2, "disagree": 0}, "on_each_pair's_order": {"agree": 1, "disagree": 0}}, "r²SCAN against r²SCAN+rVV10": {"on_each_member's_sign": {"agree": 2, "disagree": 0}, "on_each_pair's_order": {"agree": 1, "disagree": 0}, "mean_difference": -171.0, "mean_absolute_difference_as_percent_of_the_mean_size": 6.3, "mean_absolute_difference_in_changes_between_members_as_percent_of_their_mean_size": 5.6}, "PBEsol against r²SCAN+rVV10": {"on_each_member's_sign": {"agree": 2, "disagree": 0}, "on_each_pair's_order": {"agree": 1, "disagree": 0}, "mean_difference": -285.0, "mean_absolute_difference_as_percent_of_the_mean_size": 10.5, "mean_absolute_difference_in_changes_between_members_as_percent_of_their_mean_size": 21.5}, "LDA against r²SCAN+rVV10": {"on_each_member's_sign": {"agree": 2, "disagree": 0}, "on_each_pair's_order": {"agree": 1, "disagree": 0}, "mean_difference": -60.8, "mean_absolute_difference_as_percent_of_the_mean_size": 2.2, "mean_absolute_difference_in_changes_between_members_as_percent_of_their_mean_size": 17.2}, "one-shot HSE06 against r²SCAN+rVV10": {"on_each_member's_sign": {"agree": 2, "disagree": 0}, "on_each_pair's_order": {"agree": 1, "disagree": 0}, "mean_difference": -233.0, "mean_absolute_difference_as_percent_of_the_mean_size": 8.5, "mean_absolute_difference_in_changes_between_members_as_percent_of_their_mean_size": 26.1}, "HSE06 against r²SCAN+rVV10": {"on_each_member's_sign": {"agree": 2, "disagree": 0}, "on_each_pair's_order": {"agree": 1, "disagree": 0}, "mean_difference": -239.0, "mean_absolute_difference_as_percent_of_the_mean_size": 8.8, "mean_absolute_difference_in_changes_between_members_as_percent_of_their_mean_size": 25.1}}}, {"quantity": "the film's gap, in eV", "methods_and_checks": ["Single points, in VASP unless another code is named, on r²SCAN+rVV10 structures that the learned potential PET-MAD searched, at 0 K with static nuclei. One-shot HSE06 is HSE06's energy and levels on r²SCAN+rVV10's orbitals, without self-consistency. The crystals' ionisation energies in HSE06, one-shot or self-consistent, against 9 from photoemission on oxides and GaN: 7% off on average (our mark is 10%), and 3 are too large in size; the changes between them are 71% off (mark 50%), and 24 of 27 go the right way. This missed our marks. A search with twice the effort, from another seed, found a lower form, by over 0.02 J/m², in 0 of 40 bare films that keep their phase. The largest gain was 0.00 J/m², or 0% of their mean surface energy. The records give the forms so found, but a film with no such start may have missed as much. One-shot gaps are wider than self-consistent ones by 10% in TiO2, 32% in CeO2, and within 5% of them in our other compounds that had both."], "members": [{"member": "HfO2", "note": "It keeps its phase only while its symmetry is held.", "r²SCAN+rVV10": 1.14, "one-shot HSE06": 2.31, "HSE06": 2.17}, {"member": "ZrO2", "note": "It keeps its phase only while its symmetry is held.", "r²SCAN+rVV10": 1.3, "one-shot HSE06": 2.48, "HSE06": 2.36}], "agreement": {"margin": 0.05, "all methods": {"on_each_member's_sign": {"agree": 2, "disagree": 0}, "on_each_pair's_order": {"agree": 1, "disagree": 0}}, "one-shot HSE06 against r²SCAN+rVV10": {"on_each_member's_sign": {"agree": 2, "disagree": 0}, "on_each_pair's_order": {"agree": 1, "disagree": 0}, "mean_difference": 1.18, "mean_absolute_difference_as_percent_of_the_mean_size": 96.3, "mean_absolute_difference_in_changes_between_members_as_percent_of_their_mean_size": 6.2}, "HSE06 against r²SCAN+rVV10": {"on_each_member's_sign": {"agree": 2, "disagree": 0}, "on_each_pair's_order": {"agree": 1, "disagree": 0}, "mean_difference": 1.04, "mean_absolute_difference_as_percent_of_the_mean_size": 85.7, "mean_absolute_difference_in_changes_between_members_as_percent_of_their_mean_size": 18.7}}}, {"quantity": "the crystal's ionisation energy through the film's faces, as their mean, in eV", "methods_and_checks": ["Single points, in VASP unless another code is named, on r²SCAN+rVV10 structures that the learned potential PET-MAD searched, at 0 K with static nuclei. One-shot HSE06 is HSE06's energy and levels on r²SCAN+rVV10's orbitals, without self-consistency. The crystals' ionisation energies in HSE06, one-shot or self-consistent, against 9 from photoemission on oxides and GaN: 7% off on average (our mark is 10%), and 3 are too large in size; the changes between them are 71% off (mark 50%), and 24 of 27 go the right way. This missed our marks. A search with twice the effort, from another seed, found a lower form, by over 0.02 J/m², in 0 of 40 bare films that keep their phase. The largest gain was 0.00 J/m², or 0% of their mean surface energy. The records give the forms so found, but a film with no such start may have missed as much. One-shot gaps are wider than self-consistent ones by 10% in TiO2, 32% in CeO2, and within 5% of them in our other compounds that had both."], "members": [{"member": "HfO2", "note": "It keeps its phase only while its symmetry is held.", "r²SCAN+rVV10": 8.66, "one-shot HSE06": 9.36, "HSE06": 9.43}, {"member": "ZrO2", "note": "It keeps its phase only while its symmetry is held.", "r²SCAN+rVV10": 8.44, "one-shot HSE06": 9.16, "HSE06": 9.24}], "agreement": {"margin": 0.05, "all methods": {"on_each_member's_sign": {"agree": 2, "disagree": 0}, "on_each_pair's_order": {"agree": 1, "disagree": 0}}, "one-shot HSE06 against r²SCAN+rVV10": {"on_each_member's_sign": {"agree": 2, "disagree": 0}, "on_each_pair's_order": {"agree": 1, "disagree": 0}, "mean_difference": 0.71, "mean_absolute_difference_as_percent_of_the_mean_size": 8.3, "mean_absolute_difference_in_changes_between_members_as_percent_of_their_mean_size": 9.1}, "HSE06 against r²SCAN+rVV10": {"on_each_member's_sign": {"agree": 2, "disagree": 0}, "on_each_pair's_order": {"agree": 1, "disagree": 0}, "mean_difference": 0.785, "mean_absolute_difference_as_percent_of_the_mean_size": 9.2, "mean_absolute_difference_in_changes_between_members_as_percent_of_their_mean_size": 13.6}}}, {"quantity": "the mean surface stress, in N/m", "methods_and_checks": ["Single points, in VASP unless another code is named, on r²SCAN+rVV10 structures that the learned potential PET-MAD searched, at 0 K with static nuclei. One-shot HSE06 is HSE06's energy and levels on r²SCAN+rVV10's orbitals, without self-consistency. It hasn't been checked against measurements. A search with twice the effort, from another seed, found a lower form, by over 0.02 J/m², in 0 of 40 bare films that keep their phase. The largest gain was 0.00 J/m², or 0% of their mean surface energy. The records give the forms so found, but a film with no such start may have missed as much."], "members": [{"member": "HfO2", "note": "It keeps its phase only while its symmetry is held.", "r²SCAN+rVV10": 5.37}, {"member": "ZrO2", "note": "It keeps its phase only while its symmetry is held.", "r²SCAN+rVV10": 4.94}]}]}